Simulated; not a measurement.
{"title": "The residual resistivity of Al3Sc (L12) with Zr on sites of Sc, 5.8 for each 100 of all its sites, which is 23% of its Sc sites", "composition, at.%": {"Sc": 19.2, "Al": 75.0, "Zr": 5.8}, "the perfect crystal": "Al3Sc (L12), Pm-3m (221)", "series": ["The residual resistivity of Al3Sc (L12) with Zr on sites of Sc", "The residual resistivity of Al3Sc (L12) with defects, about 6 for each 100 of all the crystal's sites", "The residual resistivity of aluminides with Zr on sites of the other element, about 6 for each 100 of all the crystal's sites"], "method": "The Kubo–Greenwood formula, summed by our own script on the levels and velocities of plane-wave PAW DFT in VASP 6.6.1, in r²SCAN, PBEsol and LDA, all on structures that PBEsol relaxed at 400 eV on 2×2×2 k-points. Each method has one self-consistent run on each cell, on 8 other inequivalent k-points, at 400 eV, with a Gaussian smearing of 0.1 eV and the PBE PAW datasets Al, Sc_sv and Zr_sv. The runs have no spin, and no moments were tried. A periodic cell conducts perfectly by itself, so each one's conductivity, as a mean over directions, was summed with an added scattering rate η of 0.1 to 0.5 eV (a Lorentzian's half width), and fitted to 1/(ρ + aη) + cη. The result is the cells' mean ρ, and the extrapolation is our own. The atoms are at rest, so it leaves out phonons, as well as grain boundaries, surfaces, spin–orbit coupling and localisation beyond the cell.", "structures found by": "Three supercells of different shapes each had 52 Sc and 156 Al sites. In each, 12 random Sc atoms were replaced by Zr. Each cell was shaken and relaxed on the learned potential PET-MAD, and PBEsol then relaxed its atoms and its cell. The disorder is frozen in, and wasn't annealed. We didn't calculate whether the crystal would hold so much, or would hold it in this form, so a real film may instead have other defects, clusters or a second phase.", "our tests": "We compared about 680 of our results with about 3 defects for each 100 sites, in PBEsol, with the dilute limit by another method and program, which they needn't match exactly. In hosts with ample carriers, about 530 defects with no spin gave a median of 0.99 times that limit, with four fifths between 0.78 and 1.22 times, and all between 0.3 and 2.5. Another 70 weak scatterers, whose limit is under 5 µΩ·cm, gave 0.8 to 2.3 times, and 34 that were run with spin 0.2 to 1.9. In semimetals and other hosts with few carriers, 46 gave 0.1 to 3.3 times. That leaves out the cases that we call unresolved and ten whose guests lay in another place, and no larger amount was compared. The functionals share these errors, so their spread is no bound on them.", "lab check": "This method narrowly passed its lab check on crystals. r²SCAN (or PBEsol, for three with moments) was off by a factor of 1.32 on average, where our limit for passing is 1.35, against the measured residual resistivities of 21 crystals with 2 to 26% of vacancies or solutes. It gave 0.6 to 1.3 times the measured value, but 3.5 times for one nitride whose perfect crystal is unstable. It put in the right order all ten pairs that differ only in amount, and whose measured values differ by over 20%. None had interstitials or exchanged atoms, and none was of NiAl, TiN, Ru, Mo, Rh or Ir.", "doubts": ["Some of these results are doubtful; see the notes after them."], "results": {"r²SCAN": {"the residual resistivity, in µΩ·cm": 6.3, "the same from each cell alone, µΩ·cm": [7.2, 4.9, 6.8], "the same from η of 0.2 to 0.6 eV, µΩ·cm": 8.2, "the same for the perfect crystal, which should give zero, µΩ·cm": 0.2, "states at the Fermi level, per eV and atom": 0.28, "the perfect crystal's states there": 0.29}, "PBEsol": {"the residual resistivity, in µΩ·cm": 6.3, "the same from each cell alone, µΩ·cm": [7.4, 5.0, 6.5], "the same from η of 0.2 to 0.6 eV, µΩ·cm": 8.4, "the same for the perfect crystal, which should give zero, µΩ·cm": 0.3, "states at the Fermi level, per eV and atom": 0.33, "the perfect crystal's states there": 0.31}, "LDA": {"the residual resistivity, in µΩ·cm": 6.1, "the same from each cell alone, µΩ·cm": [7.2, 4.9, 6.3], "the same from η of 0.2 to 0.6 eV, µΩ·cm": 8.3, "the same for the perfect crystal, which should give zero, µΩ·cm": 0.3, "states at the Fermi level, per eV and atom": 0.33, "the perfect crystal's states there": 0.31}}, "the methods' range, as % of their mean": 3, "the resistivity over the number of defects for each 100 of all the sites, µΩ·cm": {"r²SCAN": 1.1, "PBEsol": 1.1, "LDA": 1.1}, "each element's rough share of the states at the Fermi level within the atoms' spheres, in r²SCAN, %": {"Sc": 54, "Al": 30, "Zr": 16}, "the relaxed cells, in PBEsol": {"density, g/cm³": 3.36, "the perfect crystal's density, g/cm³": 3.09, "swelling over the perfect crystal with as many sites, % by volume (unsure by 0.5 points or more)": -0.3, "the largest principal strain of any cell against the perfect crystal, at equal volumes, % (unsure by up to 2 points)": 0.1, "rms move of the atoms from their sites, Å": 0.01, "shortest and typical distance from an atom of the first element to the nearest of the second, Å": {"Zr–Zr": [4.05, 4.06], "Zr–Sc": [4.06, 4.07], "Zr–Al": [2.87, 2.88], "Sc–Sc": [4.06, 4.07], "Sc–Al": [2.86, 2.87], "Al–Al": [2.86, 2.87]}}, "the first cell": {"vectors, Å": [[0.0, 8.15, -12.224], [0.0, 12.224, 8.148], [16.262, 0.0, 0.0]], "atoms, Å": [["Al", 16.26, 10.18, -10.19], ["Al", 2.03, 8.15, -10.18], ["Al", 2.03, 2.04, 0.0], ["Al", 0.0, 6.11, -2.03], ["Al", 2.03, 4.08, -2.03], ["Al", 2.03, 6.12, -4.07], ["Al", 16.26, 6.12, 2.03], ["Al", 2.04, 4.08, 2.03], ["Al", 2.03, 6.1, 0.0], ["Al", 16.26, 10.18, -6.11], ["Al", 2.03, 8.15, -6.11], ["Al", 2.04, 10.18, -8.15], ["Al", 16.26, 10.18, -2.05], ["Al", 2.03, 8.15, -2.04], ["Al", 2.03, 10.18, -4.07], ["Al", 16.26, 10.18, 2.05], ["Al", 2.02, 8.15, 2.04], ["Al", 2.03, 10.19, 0.0], ["Al", 16.26, 10.19, 6.11], ["Al", 2.03, 16.3, -6.11], ["Al", 2.02, 10.2, 4.08], ["Al", 0.0, 14.27, -6.1], ["Al", 2.03, 12.23, -6.11], ["Al", 2.03, 14.26, -8.15], ["Al", 16.26, 14.27, -2.05], ["Al", 2.03, 12.22, -2.04], ["Al", 2.03, 14.27, -4.08], ["Al", 16.26, 14.27, 2.04], ["Al", 2.03, 12.22, 2.04], ["Al", 2.04, 14.26, 0.0], ["Al", 16.26, 2.04, -2.04], ["Al", 2.02, 12.23, 6.11], ["Al", 2.03, 14.26, 4.08], ["Al", 16.26, 18.34, -2.03], ["Al", 2.03, 16.3, -2.04], ["Al", 2.03, 18.33, -4.07], ["Al", 16.26, 6.11, -6.12], ["Al", 2.03, 16.3, 2.03], ["Al", 2.03, 6.11, -8.15], ["Al", 4.06, 10.2, -10.18], ["Al", 6.1, 8.15, -10.18], ["Al", 6.1, 2.04, 0.0], ["Al", 4.07, 6.12, -2.03], ["Al", 6.09, 4.08, -2.03], ["Al", 6.09, 6.12, -4.08], ["Al", 4.06, 6.1, 2.04], ["Al", 6.09, 4.08, 2.05], ["Al", 6.09, 6.11, 0.0], ["Al", 4.06, 10.18, -6.12], ["Al", 6.09, 8.15, -6.13], ["Al", 6.09, 10.19, -8.15], ["Al", 4.06, 10.18, -2.04], ["Al", 6.1, 8.15, -2.03], ["Al", 6.1, 10.19, -4.08], ["Al", 4.06, 10.21, 2.04], ["Al", 6.11, 8.15, 2.04], ["Al", 6.11, 10.2, 0.0], ["Al", 4.06, 10.18, 6.11], ["Al", 6.11, 16.3, -6.11], ["Al", 6.11, 10.2, 4.07], ["Al", 4.06, 14.27, -6.11], ["Al", 6.1, 12.22, -6.12], ["Al", 6.11, 14.25, -8.15], ["Al", 4.06, 14.27, -2.03], ["Al", 6.1, 12.22, -2.03], ["Al", 6.1, 14.27, -4.08], ["Al", 4.06, 14.25, 2.03], ["Al", 6.1, 12.23, 2.03], ["Al", 6.1, 14.26, 0.0], ["Al", 4.07, 2.03, -2.04], ["Al", 6.11, 12.23, 6.11], ["Al", 6.1, 14.25, 4.08], ["Al", 4.06, 18.32, -2.03], ["Al", 6.1, 16.3, -2.03], ["Al", 6.11, 18.33, -4.07], ["Al", 4.07, 6.12, -6.12], ["Al", 6.1, 16.3, 2.02], ["Al", 6.1, 6.11, -8.15], ["Al", 8.13, 10.18, -10.18], ["Al", 10.17, 8.15, -10.18], ["Al", 10.17, 2.03, 0.0], ["Al", 8.13, 6.12, -2.03], ["Al", 10.18, 4.08, -2.04], ["Al", 10.18, 6.11, -4.08], ["Al", 8.13, 6.12, 2.04], ["Al", 10.17, 4.08, 2.04], ["Al", 10.17, 6.12, 0.0], ["Al", 8.13, 10.19, -6.12], ["Al", 10.17, 8.15, -6.12], ["Al", 10.17, 10.19, -8.15], ["Al", 8.13, 10.19, -2.03], ["Al", 10.17, 8.15, -2.03], ["Al", 10.17, 10.19, -4.08], ["Al", 8.13, 10.19, 2.04], ["Al", 10.16, 8.15, 2.04], ["Al", 10.16, 10.18, 0.0], ["Al", 8.13, 10.19, 6.11], ["Al", 10.16, 16.3, -6.11], ["Al", 10.15, 10.18, 4.07], ["Al", 8.13, 14.26, -6.11], ["Al", 10.17, 12.22, -6.11], ["Al", 10.17, 6.11, 4.07], ["Al", 8.13, 14.26, -2.04], ["Al", 10.16, 12.22, -2.04], ["Al", 10.16, 14.26, -4.07], ["Al", 8.13, 14.26, 2.03], ["Al", 10.15, 12.23, 2.03], ["Al", 10.16, 14.27, 0.0], ["Al", 8.13, 2.03, -2.04], ["Al", 10.16, 12.23, 6.12], ["Al", 10.16, 14.27, 4.07], ["Al", 8.13, 18.33, -2.04], ["Al", 10.16, 16.3, -2.04], ["Al", 10.16, 18.34, -4.07], ["Al", 8.13, 6.11, -6.13], ["Al", 10.17, 16.3, 2.03], ["Al", 10.17, 6.11, -8.15], ["Al", 12.2, 10.18, -10.19], ["Al", 14.23, 8.15, -10.19], ["Al", 14.23, 2.04, 0.0], ["Al", 12.19, 6.11, -2.04], ["Al", 14.23, 4.08, -2.03], ["Al", 14.23, 6.11, -4.07], ["Al", 12.2, 6.12, 2.04], ["Al", 14.22, 4.08, 2.03], ["Al", 14.23, 6.12, 0.0], ["Al", 12.2, 10.19, -6.11], ["Al", 14.23, 8.15, -6.11], ["Al", 14.22, 10.18, -8.15], ["Al", 12.2, 10.18, -2.05], ["Al", 14.23, 8.15, -2.04], ["Al", 14.23, 10.18, -4.07], ["Al", 12.2, 10.17, 2.04], ["Al", 14.23, 8.15, 2.04], ["Al", 14.23, 10.17, 0.0], ["Al", 12.2, 10.18, 6.12], ["Al", 14.23, 16.3, -6.11], ["Al", 14.24, 10.18, 4.07], ["Al", 12.2, 14.26, -6.11], ["Al", 14.22, 12.23, -6.1], ["Al", 14.22, 6.12, 4.08], ["Al", 12.2, 14.27, -2.05], ["Al", 14.23, 12.22, -2.06], ["Al", 14.23, 14.26, -4.07], ["Al", 12.2, 14.28, 2.04], ["Al", 14.24, 12.23, 2.04], ["Al", 14.23, 14.28, 0.0], ["Al", 12.19, 2.04, -2.03], ["Al", 14.24, 12.22, 6.12], ["Al", 14.24, 14.28, 4.07], ["Al", 12.2, 18.34, -2.04], ["Al", 14.23, 16.3, -2.04], ["Al", 14.23, 18.34, -4.08], ["Al", 12.19, 6.11, -6.12], ["Al", 14.23, 4.07, -6.11], ["Al", 14.23, 6.11, -8.15], ["Sc", 0.01, 8.15, -12.22], ["Sc", 0.01, 4.08, -4.07], ["Sc", 16.26, 4.07, 0.0], ["Sc", 0.0, 8.16, -8.15], ["Sc", 0.0, 8.15, -4.07], ["Sc", 0.01, 8.15, 0.0], ["Sc", 0.01, 8.14, 4.07], ["Sc", 0.01, 12.22, -4.08], ["Sc", 16.26, 12.23, 4.07], ["Sc", 0.0, 16.3, -4.08], ["Sc", 0.0, 16.29, 0.0], ["Sc", 4.07, 4.08, -0.01], ["Sc", 4.06, 8.15, -8.16], ["Sc", 4.07, 8.15, -4.07], ["Sc", 4.06, 12.23, -8.14], ["Sc", 4.06, 12.22, -0.01], ["Sc", 4.07, 12.22, 4.08], ["Sc", 4.07, 16.3, -4.08], ["Sc", 4.06, 16.3, 0.01], ["Sc", 8.13, 0.01, 0.0], ["Sc", 8.13, 8.15, -8.15], ["Sc", 8.13, 8.14, 0.0], ["Sc", 8.13, 8.15, 4.07], ["Sc", 8.13, 12.22, -8.15], ["Sc", 8.12, 12.22, -4.07], ["Sc", 8.14, 12.22, 0.0], ["Sc", 8.14, 12.23, 4.07], ["Sc", 8.13, 16.3, -4.08], ["Sc", 8.13, 16.3, 0.0], ["Sc", 12.2, 12.22, 8.14], ["Sc", 12.19, 4.07, -4.07], ["Sc", 12.19, 4.07, 0.0], ["Sc", 12.2, 8.15, -8.15], ["Sc", 12.19, 8.15, -4.07], ["Sc", 12.2, 8.16, 0.0], ["Sc", 12.2, 8.16, 4.08], ["Sc", 12.2, 12.23, -8.15], ["Sc", 12.19, 12.22, -4.07], ["Sc", 12.2, 16.3, -4.08], ["Sc", 12.2, 16.29, 0.0], ["Zr", 0.0, 12.23, -8.15], ["Zr", 16.26, 12.22, 0.0], ["Zr", 4.07, 0.0, 0.0], ["Zr", 4.07, 4.07, -4.07], ["Zr", 4.06, 8.15, 0.01], ["Zr", 4.07, 8.15, 4.07], ["Zr", 4.07, 12.22, -4.08], ["Zr", 8.12, 4.08, -4.07], ["Zr", 8.13, 4.08, -0.01], ["Zr", 8.13, 8.14, -4.08], ["Zr", 12.2, 12.22, 0.01], ["Zr", 12.2, 12.23, 4.07]]}, "notes_on_the_results": {"doubts": ["In r²SCAN, PBEsol and LDA a higher range of η moves the value by over 20%."]}, "run_times": ["relaxations with the learned potential PET-MAD, and not DFT, 4 runs (208 atoms): 23 to 47 s each on 4 vCPUs (AMD EPYC, Intel Xeon).", "PBEsol relaxation, in VASP, 4 runs (208 atoms): 578 to 1,517 s each on 32 vCPUs (AMD EPYC, Intel Xeon).", "r²SCAN single point with optical matrix elements, in VASP, 6 runs (208 atoms): 1,507 to 2,929 s each on 32 vCPUs (AMD EPYC, Intel Xeon).", "PBEsol single point with optical matrix elements, in VASP, 6 runs (208 atoms): 1,026 to 2,054 s each on 32 vCPUs (AMD EPYC, Intel Xeon).", "LDA single point with optical matrix elements, in VASP, 6 runs (208 atoms): 1,323 to 2,194 s each on 32 vCPUs (AMD EPYC, Intel Xeon)."]}